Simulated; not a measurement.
{"formula": "Mg6AlO8", "space_group": "Fm-3m", "property": "band gap", "method": {"name": "HSE06, without phonons or spin–orbit coupling", "program": "dft", "known_error": "In our tests HSE06 and r²SCAN disagreed on which magnets are half-metals, as on Co₂MnSi and Co₂FeSi, and we have no test of one spin's gap against measurement."}, "notes": ["HSE06 exaggerates a metal's splitting of the spins, and can make a half-metal of one that really has no such gap, or no moments.", "The calculation keeps the crystal's symmetry, so it could miss a gap that needs orbitals or charges to order, or atoms to pair.", "The remaining notes are on the crystal's structure and ground state.", "Without a U, r²SCAN can turn an insulating oxide or halide with moments into a metal.", "r²SCAN can give a metal moments that are too large, or that the real one lacks, and can choose the wrong order."], "caution": "The crystal's structure or ground state is in some doubt; see the notes after the results.", "structure": {"cell": {"a": 8.354}, "sites": [["Mg", "24d", 0, 0.25, 0.25], ["Al", "4a", 0, 0, 0], ["O", "8c", 0.25, 0.25, 0.25], ["O", "24e", 0.2283, 0, 0]], "relaxed_in": "r²SCAN", "starting_structure": "a calculated one from the Alexandria database"}, "values": {"band_gap_eV": 0.0, "gap_of_one_spin_eV": 7.21, "sizes_of_the_largest_moments_within_atomic_spheres_μB": {"O": 0.14}}, "ground_state": {"method": "r²SCAN", "program": "dft", "energy_above_hull_meV_per_atom": 111, "band_gap_eV": 0.0, "magnetic_order": "ferromagnetic", "kind_of_order_is_decided_in_this_method": false}, "notes_on_the_results": {"notes": ["It is a half-metal in HSE06: the majority spin has a gap of 7.21 eV, with the Fermi level about 0.3 eV above the gap's lower edge.", "In r²SCAN it isn't a half-metal.", "The remaining notes are on the crystal's structure and ground state.", "The magnetic order is undecided, since no order with opposed spins was tried.", "The ground state's Fermi level lies about 0.2 eV below a gap of about 6.0 eV, with 1 hole between them for every 15 atoms."]}, "run_times": {"this_property": ["HSE06 single point with band energies (15 atoms, 5×5×5 k-mesh, bands at 6 k-points, spin-polarised): 2.3 min on 16 vCPUs (Intel Xeon)."]}}